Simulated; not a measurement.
{"property": "XPS core-level shifts at a defect", "host": "monoclinic HfO₂", "formula": "HfO2", "space_group": "P2_1/c", "defect": "Br on a site of O", "symbol": "Br_O(-1)", "charge": -1, "series": ["Core-level shifts of Br in monoclinic HfO₂", "Core-level shifts of the host's atoms around a guest on a site of O in monoclinic HfO₂"], "method": "Every value is calculated by DFT, and not measured, in the plane-wave PAW program VASP 6.6.1. The cell has 144 sites, on a lattice from r²SCAN in our DFT code, with one mean-value k-point, a cutoff of 410 eV and the PAW files Br_GW, Hf_sv_GW and O. The start is the lowest state of this charge in an earlier search of many sites, shapes and spins, in r²SCAN and HSE06. Its relaxation is in the meta-GGA r²SCAN, as a closed shell. That state's bonds, charges and core levels are used to choose at most three atoms, within 5.5 Å of the defect. On that structure, r²SCAN, the screened hybrid HSE06 and the GGA PBEsol give each one's binding energy as the difference of two total energies (ΔSCF), without and with a whole core hole. Its electron leaves the cell, the valence electrons relax, and the atoms and the other core electrons are held. The hole has no spin, and there is no spin–orbit coupling. Such an energy holds a constant of the PAW file, so only its shift is given, from a reference in the same supercell. Our own code aligns each cell with the perfect one by its far atoms' core levels, and takes out the potential of a charged defect's images, as Kumagai and Oba's point charges (Phys. Rev. B 89, 195205) in the crystal's calculated static permittivity. Bader charges are from critic2, with the smooth valence density summed in the whole density's basins, so they can differ from all-electron ones. The warm-ups start from neutral atoms' density, which in a charged cell draws a harmless warning from VASP's mixer (BRMIX).", "definitions": "A positive shift is to a higher binding energy. It's that between two peaks of one sample, with one Fermi level, in the limit of few defects. A defect that moves the Fermi level also moves all the peaks together, which isn't counted. A charged defect's own potential is counted, with no screening by free carriers or by a nearby defect of the other sign. The initial-state part is from the Kohn–Sham core level in the ground state, and the screening part is the rest, which is negative where the electrons screen the hole better than at the reference. The final state is the one that an SCF with a closed shell reached, and there are no satellites, widths or intensities. Few atoms lie beside a dilute defect, so a shift doesn't show that its peak could be seen. A small v is a vacancy.", "lab_check": "This method missed its lab check, whose mark was a mean miss of 25%. On 36 shifts of a host's atom with one or two known bonds changed, r²SCAN's mean miss was 0.63 eV, or 56% of the measured shifts' mean size (59% in HSE06 and 52% in PBEsol). Of the 34 that were measured at 0.3 eV or more, it gave 33 the right sign and 1 almost no shift, but it gave the smaller shift of Si–H in silicon the wrong sign. All are lines of O, C, Si, Ge or As, so no metal's line was checked, and none was measured at a lone defect in a bulk crystal. They are of the same bond at a surface, at an interface or in a film, where its strain, screening and charge differ. Our shift was too large in 13 of the 14 where our defect was charged (mostly O–H), and too small in 15 of the 22 where it was neutral. On 6 shifts between two forms of a guest, mostly in heavily doped or implanted samples, r²SCAN's mean miss was 2.55 eV (89%), with every sign right. Most of that miss is from two shifts in SiO₂ between forms of opposite charge, which it made about 2.5 times too large.", "known_error": "In our tests in r²SCAN, a cell about twice as large moved 35 shifts at 16 charged defects by a mean 0.02 eV (1.5% of their mean size) and at most 0.08, and 12 shifts at 6 neutral ones by a mean 0.04 eV (6%) and at most 0.15, at a deep defect in silicon. A cutoff of 600 eV with harder PAW files for the light elements moved 20 shifts by a mean 0.01 eV (0.7%). Like atoms' core levels in the perfect cells differ by up to 0.04 eV, and mostly by under 0.01, so a shift of under 0.1 eV means little. Searching 47 defects again, with three times the random moves, found a state that was over 0.1 eV lower at 5 of their 154 stable charges (3%), all in oxides.", "notes": ["A list of an atom's neighbours stops at twelve or fourteen, and may skip mere contacts, so more atoms can lie within its range of lengths.", "In our tests on a few gas molecules, this PAW file for Hf, with its frozen core, made Hf 4f shifts from the HfO₂ molecule's line about 0.3 eV (19%) larger than all-electron ΔSCF's in PySCF."], "lines": [{"line": "Br 3d", "atom": "Br1", "which": "the defect's own Br", "neighbours_in_r²SCAN": "4 Hf at 2.49 to 3.09 Å and 10 O at 2.60 to 3.20 Å", "Bader_charge_in_r²SCAN_e": -0.59, "against": "the line of Br_O(+1) in the same crystal", "shift_eV": {"r²SCAN": -0.61, "HSE06": -0.68, "PBEsol": -0.56}, "agreement_between_methods": "The three methods agree on the sign. They span 0.12 eV, or 19% of their mean size.", "parts_in_r²SCAN_eV": {"initial_state": -0.5, "screening": -0.11}, "alignment_and_images_included_in_r²SCAN_eV": -0.33, "reference_sites_in_r²SCAN": [{"neighbours": "4 Hf at 2.48 to 3.06 Å and 10 O at 2.62 to 3.20 Å", "Bader_charge_e": -0.57}]}, {"line": "Hf 4f", "atom": "Hf3", "which": "the Hf whose bonds the defect changes most, or one of several such, which is on or near a site of its own, 2.5 Å from the nearest part of the defect", "neighbours_in_r²SCAN": "6 O at 2.12 to 2.32 Å and 1 Br at 2.49 Å", "Bader_charge_in_r²SCAN_e": 2.15, "against": "the line of Hf in the perfect crystal", "note": "With the hole the far atoms feel only part of the charge that they do of a hole in the perfect crystal (68% in PBEsol). So some charge may have fallen towards that hole, or another final state may lie close by, and this shift is less sure.", "shift_eV": {"r²SCAN": -2.14, "HSE06": -2.47, "PBEsol": -1.76}, "agreement_between_methods": "The three methods agree on the sign. They span 0.71 eV, or 33% of their mean size.", "parts_in_r²SCAN_eV": {"initial_state": -1.09, "screening": -1.05}, "alignment_and_images_included_in_r²SCAN_eV": -0.05, "reference_sites_in_r²SCAN": [{"neighbours": "7 O at 2.04 to 2.25 Å", "Bader_charge_e": 2.65}]}, {"line": "O 1s", "atom": "O4", "which": "of the O at and around the defect, the one with the largest initial-state shift, which is on or near a site of its own, 2.6 Å from the nearest part of the defect", "neighbours_in_r²SCAN": "3 Hf at 2.01 to 2.20 Å and 1 Br at 2.60 Å", "Bader_charge_in_r²SCAN_e": -1.29, "against": "the line of O on the same kind of site in the perfect crystal", "shift_eV": {"r²SCAN": -0.62, "HSE06": -0.68, "PBEsol": -0.5}, "shift_from_the_mean_line_of_all_its_sites_eV": {"r²SCAN": -0.86, "HSE06": -0.93, "PBEsol": -0.74}, "agreement_between_methods": "The three methods agree on the sign. They span 0.18 eV, or 30% of their mean size.", "parts_in_r²SCAN_eV": {"initial_state": -0.39, "screening": -0.23}, "alignment_and_images_included_in_r²SCAN_eV": -0.05, "reference_sites_in_r²SCAN": [{"share": 0.5, "neighbours": "4 Hf at 2.14 to 2.25 Å", "Bader_charge_e": -1.35, "shift_from_the_mean_eV": 0.24}, {"is_this_atom's": true, "share": 0.5, "neighbours": "3 Hf at 2.04 to 2.14 Å", "Bader_charge_e": -1.29, "shift_from_the_mean_eV": -0.24}]}], "structure_in_r²SCAN": {"shape": "One Br lies 0.74 Å from a 3-fold site of O, with 3 Hf at 2.49 to 2.69 Å and 9 O at 2.60 to 3.04 Å. The site of O that holds Br is of kind 2 of 2, which has 3 Hf at 2.04 to 2.14 Å in the perfect crystal.", "largest_force_eV_per_Å": 0.04, "triplet_above_the_closed_shell_at_this_structure_and_k_point_eV": 0.39, "nearest_and_most_shifted_atoms": {"columns": "atom, x, y and z (Å from the defect's middle), Bader charge (e), and initial-state shift (eV; Br 3d, Hf 4f and O 1s) from its own site in the perfect crystal, or for one of the defect's own atoms from its reference", "rows": ["Br1 0.000 0.000 0.000 -0.59 -0.50", "Hf2 1.216 -2.164 -0.196 +2.55 +0.03", "Hf3 -2.258 0.969 0.433 +2.15 -1.09", "O4 -0.814 2.448 -0.321 -1.29 -0.39", "Hf5 0.601 0.349 2.597 +2.58 +0.17", "O6 0.455 -1.489 -2.223 -1.30 -0.31", "O7 2.089 -0.891 1.540 -1.37 -0.01", "O8 1.679 1.865 1.358 -1.36 -0.10", "O9 -1.197 1.371 2.222 -1.32 +0.05", "O10 -2.580 -0.739 -1.096 -1.35 -0.36", "O11 2.656 -0.825 -1.088 -1.35 -0.13", "O12 -0.646 -2.946 -0.362 -1.30 +0.08", "O13 2.137 1.729 -1.295 -1.36 -0.20", "Hf14 1.475 0.232 -2.708 +2.63 -0.05", "O15 -0.276 1.287 -2.919 -1.31 -0.10", "Hf16 3.230 0.693 0.345 +2.64 +0.00", "O17 2.177 -3.540 -1.328 -1.33 +0.32", "Hf18 -3.648 0.261 -2.695 +2.63 -0.32", "Hf19 -4.515 0.254 2.550 +2.55 -0.62", "Hf20 -4.057 3.315 -0.064 +2.44 -0.92"]}, "references": {"Br_O(+1)": "One Br lies 0.76 Å from a 3-fold site of O, with 3 Hf at 2.48 to 2.69 Å and 9 O at 2.62 to 3.05 Å. The site of O that holds Br is of kind 2 of 2, which has 3 Hf at 2.04 to 2.14 Å in the perfect crystal."}, "primitive_cell_Å": ["5.1136 0.0000 -0.0068", "0.0000 5.1816 0.0000", "-0.8647 0.0000 5.2237"], "supercell_matrix": [[-1, 2, -1], [1, 2, 1], [2, -1, -1]], "nearest_image_Å": 12.4}, "run_times": ["r²SCAN relaxation in VASP, with core levels and a triplet's single point, 2 runs (144 atoms): 613 to 938 s each on 16 vCPUs (AMD EPYC, Intel Xeon).", "r²SCAN relaxation of the perfect cell in VASP, with core levels and Bader charges (144 atoms): 341 s on 16 vCPUs (AMD EPYC).", "r²SCAN single point in VASP, and its Bader charges in critic2, 3 runs (144 atoms): 273 to 293 s each on 16 vCPUs (AMD EPYC, Intel Xeon).", "r²SCAN single points without a core hole and with each, in VASP, from a semilocal warm-up, 4 runs (144 atoms): 281 to 1,346 s each on 16 vCPUs (AMD EPYC).", "HSE06 single point without a core hole, in VASP, from a semilocal warm-up, 3 runs (144 atoms): 1,096 to 1,875 s each on 16 vCPUs (Intel Xeon).", "HSE06 single point with a core hole, in VASP, from a semilocal warm-up, 7 runs (144 atoms): 1,248 to 1,761 s each on 16 vCPUs (AMD EPYC, Intel Xeon).", "PBEsol single points without a core hole and with each, in VASP, from a semilocal warm-up, 4 runs (144 atoms): 348 to 880 s each on 16 vCPUs (AMD EPYC, Intel Xeon).", "PBEsol single point without a core hole, in VASP, from a semilocal warm-up (144 atoms): 222 s on 16 vCPUs (AMD EPYC)."]}